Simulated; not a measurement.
{"formula": "Mg4Ag5Au", "space_group": "C2/m", "property": "orbital make-up of the electronic states", "method": {"name": "r²SCAN, with Löwdin's projections of the states", "program": "our DFT code", "known_error": "In our tests on 61 crystals, our DFT code and VASP agreed within 0.05 eV on a centre and 1 point on a share nine times in ten, but another choice of orbitals often changes a share by 10 to 60% of itself, and typically moves a centre by 0.1 eV, or by 0.3 for an early metal's d and 0.7 for a metal's p."}, "notes": ["Our DFT code projects the states on free atoms' orbitals, made orthogonal by Löwdin's method, and our own script averages over energy, so counts and shares are approximate.", "A shell's centre is the mean energy of the middle 80% of its filled states, over all its element's atoms, and its marks are the means around their 10% and 90% points. Its count includes its share of the bonds, so a formally empty shell has one too.", "Energies are from the Fermi level, and states are counted down to −12 eV. A shell may have gaps between its marks, so its centre is a mean and needn't be a level. Weight in a distant band can pull a mark far out, and the centre too.", "Densities of states are of both spins, and are converged to about 5%, except beside narrow peaks and in dips. Those at the Fermi level are averaged over about 0.1 eV, so beside a steep edge they take in its tail.", "These states are calculated without spin–orbit coupling, which would split Au 5d."], "caution": "Some of these results are doubtful; see the notes after them.", "values": {"filled_shells": {"Ag 4d": {"electrons_per_atom": 9.9, "centre_eV": -5.21, "lower_mark_eV": -6.1, "upper_mark_eV": -4.0}, "Au 5d": {"electrons_per_atom": 9.8, "centre_eV": -4.94, "lower_mark_eV": -6.0, "upper_mark_eV": -3.8}}, "states_at_the_fermi_level_per_eV_per_atom": 0.27, "mean_states_per_eV_per_atom_in_ranges_from_the_fermi_level": {"−1.5 to 0 eV": 0.29, "−0.3 to 0 eV": 0.29, "0 to 0.3 eV": 0.27, "0 to 1.5 eV": 0.25}, "shares_at_the_fermi_level_percent": {"Ag 4d": 5, "Au 5d": 2, "the rest": 93}, "states_at_the_fermi_level_per_eV_per_atom_of_its_element": {"Ag 4d": 0.029, "Au 5d": 0.048}}, "structure": {"cell": {"a": 14.02, "b": 4.606, "c": 5.719, "beta": 106.37}, "sites": [["Mg", "4i", 0.1947, 0, 0.7962], ["Mg", "4i", 0.405, 0, 0.6095], ["Ag", "2a", 0, 0, 0], ["Ag", "4i", 0.2046, 0, 0.3027], ["Ag", "4i", 0.3951, 0, 0.094], ["Au", "2c", 0, 0, 0.5]], "relaxed_in": "r²SCAN", "starting_structure": "a calculated one from the Alexandria database"}, "ground_state": {"method": "r²SCAN", "program": "our DFT code", "energy_above_hull_meV_per_atom": 31, "magnetic_order": "none"}, "notes_on_the_results": {"notes": ["Within 1.5 eV of the Fermi level the density of states, per eV and atom and averaged over about 0.1 eV, is highest (0.32) at −0.80 eV. Within 1.5 eV of the Fermi level it is lowest (0.22) at +1.30 eV.", "The rest of the states lies in shells that aren't named, such as most elements' outer s, or in no orbital, as between the atoms. At the Fermi level it is so large that the named shells are a poor description. Most metals' empty p shells aren't projected on, so their neighbours' counts and shares take in part of that weight."]}, "run_times": {"this_property": ["Our DFT code, r²SCAN single point with density of states (10 atoms, 448 k-points, 2,700-point k-mesh for the density of states): 50 s on 16 vCPUs (AMD EPYC)."]}}